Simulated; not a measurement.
{"material": "amorphous As₄₉Se₅₁", "nominal_atomic_percent": {"As": 49.0, "Se": 51.0}, "how_its_cells_were_made": "A learned potential (a NEP) cooled 6 melts of about 100 atoms (starting temperature 1200 K) at 0.7 K/ps, under 0.3 GPa, and another, PET-MAD, annealed them. VASP, in r²SCAN+rVV10 without spin, then relaxed each glass's atoms and volume at 0 K. The melts were cooled under a load, which was chosen to bring six trial glasses near their measured densities. So fast a quench leaves more disorder than a real glass has, and the composition may really crystallise or unmix.", "cell": "Number 6 of 6. One cell's values scatter about the glass's.", "atoms_in_the_cell": {"As": 50, "Se": 52}, "structure": {"method": "A learned potential's quench, last relaxed in r²SCAN+rVV10 by our DFT code.", "cubic_cell_side_angstrom": 14.254, "positions_angstrom": {"As": [[7.97, 2.85, 9.04], [1.33, 6.94, 7.78], [7.66, 12.71, 11.84], [11.15, 5.39, 4.97], [2.26, 8.76, 1.14], [3.2, 5.84, 5.31], [13.92, 10.75, 0.51], [12.87, 9.47, 8.64], [1.13, 7.5, 10.29], [3.27, 2.43, 2.89], [9.23, 0.41, 6.34], [3.35, 13.93, 10.69], [0.69, 1.74, 12.07], [12.51, 7.39, 5.46], [6.08, 2.88, 5.97], [13.51, 4.87, 10.88], [0.54, 12.21, 7.0], [9.48, 6.3, 3.36], [6.22, 13.25, 13.86], [6.62, 1.52, 13.77], [5.39, 6.66, 6.1], [12.61, 3.97, 3.49], [14.07, 3.6, 8.83], [2.88, 13.56, 5.42], [6.67, 9.52, 10.09], [10.67, 0.25, 9.68], [9.73, 2.66, 7.29], [10.96, 9.17, 10.31], [10.69, 8.0, 1.95], [1.16, 2.01, 4.14], [3.72, 13.48, 8.24], [3.93, 12.02, 13.7], [11.13, 13.34, 2.29], [8.03, 9.37, 4.51], [6.99, 10.1, 1.13], [2.72, 9.77, 5.11], [4.93, 4.5, 12.66], [7.2, 4.4, 1.51], [4.68, 6.59, 9.88], [9.78, 12.75, 13.18], [9.13, 7.54, 7.65], [1.61, 13.06, 3.25], [5.65, 11.79, 5.71], [1.33, 5.35, 1.96], [11.5, 0.61, 5.27], [12.52, 1.44, 12.08], [12.42, 8.25, 12.14], [2.01, 6.58, 14.14], [11.96, 1.74, 0.22], [4.28, 2.1, 13.22]], "Se": [[10.78, 8.85, 6.36], [11.12, 12.66, 11.2], [7.26, 4.49, 13.32], [6.85, 7.23, 10.77], [4.94, 1.49, 10.97], [14.14, 8.74, 1.77], [13.21, 6.36, 7.53], [10.84, 6.61, 13.12], [8.22, 9.72, 8.21], [7.19, 12.5, 1.63], [0.94, 4.08, 12.36], [9.7, 10.0, 2.87], [4.48, 8.02, 7.92], [5.45, 4.67, 7.47], [10.3, 6.95, 9.64], [5.17, 13.95, 4.75], [11.97, 10.24, 13.41], [3.34, 8.17, 11.07], [0.29, 4.12, 4.92], [1.77, 3.13, 1.12], [6.42, 1.41, 7.84], [5.78, 12.25, 8.12], [11.89, 12.62, 4.5], [13.19, 14.18, 1.17], [2.87, 14.19, 1.65], [1.97, 4.69, 8.48], [1.6, 10.16, 13.44], [3.07, 11.12, 3.09], [2.19, 1.45, 6.24], [8.85, 1.45, 10.78], [4.39, 11.86, 11.33], [13.21, 5.4, 1.61], [9.43, 13.14, 8.17], [4.37, 4.65, 3.64], [7.98, 11.75, 5.07], [8.41, 3.61, 5.54], [11.61, 3.58, 11.48], [0.32, 9.76, 10.35], [0.78, 1.57, 9.67], [2.2, 11.64, 8.67], [7.98, 10.32, 12.01], [4.31, 5.96, 0.23], [9.6, 4.47, 1.8], [12.7, 11.84, 8.17], [2.16, 7.68, 4.01], [0.42, 10.19, 5.67], [9.75, 0.77, 14.14], [6.05, 9.13, 3.12], [10.24, 1.1, 3.23], [4.93, 9.84, 14.09], [9.24, 7.83, 0.05], [6.68, 2.04, 1.86]]}}, "density": {"method": "The volume that VASP's r²SCAN+rVV10 gave after the learned potential's quench.", "known_error": "It was about 4% under the measured density in 32 chalcogenide glasses and films.", "g_per_cm3": 4.5}, "thermal_conductivity": {"method": "Calculated by the harmonic theory of Allen and Feldman, in r²SCAN+rVV10 without spin, by our plane-wave PAW DFT code. That relaxed the cell's atoms again at its volume, to 0.003 eV/Å, and found its force constants by perturbation theory, at 300 eV and Γ. They were interpolated to 4×4×4 wavevectors, with the long-ranged forces of the Born charges. A mode's diffusivity sums its couplings to the others by the heat flux, and we gave that sum's delta function a Gaussian's standard deviation of 0.39 meV, which is four spacings of the lower half of the modes. The modes have Bose–Einstein statistics, and the structure is frozen at every temperature. Anharmonicity, the long free paths of sound waves, any electrons' heat and a film's interfaces are left out.", "known_error": "It usually reads low, and it failed its check on changes. For about 35 chalcogenide glasses and films at room temperature, it gave a median of about 0.75 of the measured value, and 0.6 to 1.15 for eight in ten. Most bulk selenides read about 0.7, as did Ge₂Sb₂Te₅, the best-measured film, while one laboratory's films and two Te-rich glasses mostly read high. It followed the changes among bulk Ge–Ga–Se glasses, but among like tellurides it did worse than assuming none. Other temperatures are unchecked, and many such glasses soften or crystallise below 600 K.", "at_300_k_w_per_m_k": 0.162, "along_x_y_and_z_at_300_k_w_per_m_k": [0.155, 0.155, 0.174], "by_temperature_w_per_m_k": {"100 K": 0.143, "150 K": 0.153, "200 K": 0.158, "250 K": 0.16, "300 K": 0.162, "400 K": 0.163, "500 K": 0.164, "600 K": 0.164}}, "dielectric_response": {"method": "Perturbation theory in r²SCAN+rVV10 by our DFT code, on one shifted k-point, with the ions' part from the harmonic modes at Γ. One soft mode can dominate that part in a cell.", "known_error": "These weren't checked against measurements, and defect levels in a quenched cell's gap can inflate them. In 99 chalcogenide cells the electronic constant was a median 6% above that of a method in VASP, and the static one 9%. In this cell, the program warned that the k-points may be too few for this response.", "electronic_dielectric_constant": 9.31, "static_dielectric_constant": 13.9, "mean_born_charges_e": {"As": 1.28, "Se": -1.23}}, "run_times": ["r²SCAN+rVV10 relaxation, perturbation theory with a field and Allen–Feldman sums in our DFT code (102 atoms): 1,027 s on 16 vCPUs (AMD EPYC)."]}